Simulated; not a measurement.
{"formula": "YbNiGe2", "space_group": "Immm", "property": "relaxed structure and formation energy", "method": {"name": "r²SCAN", "program": "our DFT code", "known_error": "On alloys and other crystals with few anions or none in our tests, it missed measured formation enthalpies by 0.05 eV per atom and volumes by 1.5% on average. Its competing phases and elements may have used any of our builds. Put on one zero, their energies agreed within 0.13 meV per atom in nine of ten, but about one magnetic run in fifty ended in another state."}, "notes": ["A learned potential took the relaxation's first steps, and DFT finished it. No distortion of lower symmetry was looked for, except any that an order of spins or orbitals brings, so the crystal may be unstable against one.", "The hull is built from a list of measured and predicted phases of these elements, in the same method. Most of those were relaxed by a learned potential and then loosely by DFT, which in a few left the potential's cell as it was.", "In our tests the cohesive energies of 22 transition metals missed by 0.4 eV per atom on average, and a compound carries its elements' errors in proportion.", "The states at the Fermi level are averaged over about 0.1 eV.", "A label such as Yb1 counts that element's sites, in the structure's order.", "The formation energy is relative to fcc Yb, ferromagnetic fcc Ni and diamond Ge.", "A real form can lie above another if it is made at high pressure or temperature. DFT can also misrank two forms, as r²SCAN puts rutile above anatase, and hcp Co above bcc.", "r²SCAN binds trivalent Yb too weakly, by about 0.6 eV for each Yb atom beyond its usual error, and divalent YbCl₂ by 0.4, in our tests against measurement. It also puts Yb's filled 4f levels too high, which narrows the gap of a compound of divalent Yb or closes it."], "structure": {"cell": {"a": 4.18, "b": 8.505, "c": 15.626}, "sites": [["Yb", "4g", 0, 0.2393, 0], ["Yb", "4i", 0, 0, 0.2057], ["Ni", "8l", 0, 0.25, 0.3514], ["Ge", "4i", 0, 0, 0.4185], ["Ge", "4j", 0.5, 0, 0.0781], ["Ge", "8l", 0, 0.3422, 0.1957]], "relaxed_in": "r²SCAN", "before_relaxation": {"source": "a measured one from the Crystallography Open Database", "space_group": "Immm", "cell": {"a": 4.094, "b": 8.428, "c": 15.751}, "sites": [["Yb", "4g", 0, 0.2388, 0], ["Yb", "4i", 0, 0, 0.2033], ["Ni", "8l", 0, 0.2515, 0.3525], ["Ge", "4i", 0, 0, 0.4206], ["Ge", "4j", 0.5, 0, 0.0769], ["Ge", "8l", 0, 0.343, 0.1966]]}}, "values": {"formation_energy_eV_per_atom": -0.636, "energy_above_hull_meV_per_atom": 19, "cohesive_energy_eV_per_atom": 4.24, "band_gap_eV": 0.0, "states_at_fermi_level_per_eV_per_atom": 0.62, "unenhanced_sommerfeld_coefficient_mJ_per_K2_per_mol_of_atoms": 1.45, "density_g_per_cm3": 9.01, "volume_Å3_per_atom": 17.36, "magnetic_order": "none", "list_of_orders": [{"order": "no moments", "energy_meV_per_magnetic_atom": -1.0}, {"order": "spins opposed in none of the Yb1–Yb1 pairs at 4.07 Å and all at 8.09 Å (0.2 μB on Yb)", "energy_meV_per_magnetic_atom": -0.1}, {"order": "spins opposed in all of the Yb1–Yb1 pairs at 4.07 Å and half at 8.09 Å (0.2 μB on Yb)", "energy_meV_per_magnetic_atom": -0.1}, {"order": "parallel spins (0.1 μB on Yb)", "energy_meV_per_magnetic_atom": 0}], "formation_energy_with_spin_orbit_eV_per_atom": -0.65, "band_gap_with_spin_orbit_eV": 0.0, "states_at_fermi_level_with_spin_orbit_per_eV_per_atom": null, "dimensions_of_bonding": 3, "is_polar": false, "nearest_neighbours_Å": {"Ni–Ge": 2.35, "Yb–Ge": 2.89, "Yb–Ni": 3.11}, "neighbours": {"Yb1": "4 Ni at 3.13 Å and 10 Ge (4 at 3.16, 2 at 3.18 and 4 at 3.30 Å)", "Yb2": "9 Ge (2 at 2.89, 6 at 2.92 and 1 at 3.32 Å) and 6 Ni at 3.11 Å", "Ni": "5 Ge at 2.35 to 2.56 Å and 5 Yb (3 at 3.11 and 2 at 3.13 Å)", "Ge1": "2 Ni at 2.37 Å, 1 Ge at 2.55 Å and 5 Yb (4 at 3.30 and 1 at 3.32 Å) [4 more Ge at 3.06 Å]", "Ge2": "2 Ni at 2.40 Å, 1 Ge at 2.44 Å and 6 Yb (2 at 2.89 and 4 at 3.16 Å)", "Ge3": "3 Ni (2 at 2.35 and 1 at 2.56 Å), 1 Ge at 2.68 Å and 4 Yb (3 at 2.92 and 1 at 3.18 Å) [4 more Ge at 3.06 to 3.12 Å]"}, "shortest_distances_of_other_pairs_Å": {"Ni–Ni": 3.8, "Yb–Yb": 3.81}, "lowest_mixture_of_other_formulas": [{"formula": "Yb2Ni3Ge5", "space_group": "Ibam", "share_of_atoms": 0.833, "formation_energy_eV_per_atom": -0.587, "structure_is_by_analogy": true}, {"formula": "YbGe", "space_group": "Cmcm", "share_of_atoms": 0.167, "formation_energy_eV_per_atom": -0.823, "structure_is_by_analogy": true}], "energy_above_that_mixture_meV_per_atom": -10}, "measured": ["Measured at an unlisted temperature: a = 4.094 Å, b = 8.428 Å and c = 15.751 Å (Salvador et al., Inorganic Chemistry, 2004; COD 4310639). The relaxed volume is 2.2% larger. In the measured cell, the relaxed fractional coordinates put every atom within 0.04 Å of its measured place.", "Measured: volume 16.98 Å³/atom (293 K, diffraction)."], "notes_on_the_results": {"notes": ["The values with spin–orbit coupling rest on a further run, with no atom moved. All the others leave it out. In our tests on six compounds, our DFT code and VASP differed by 0.01 eV per atom on average in the coupling's effect on the formation energy. The states vary steeply with energy near the Fermi level, so their average can be far from the density at that level itself.", "The crystal lies 19 meV per atom above another structure of this formula, one built by analogy with a form of HoNiGe₂, in space group Cmcm. That structure has a formation energy of −0.655 eV per atom and 17.6 Å³ per atom, and is listed with 8 atoms in its primitive cell. On its own mesh of k-points, that structure's gap is zero in r²SCAN.", "The relaxed crystal is itself among the listed phases, one from the Materials Project, and the Materials Project or the COD lists a sample in its space group.", "This is the lowest state found from eight collinear starts. The list's distances and energies, per magnetic atom, are from rougher runs with fewer k-points, on the structure relaxed from parallel spins. With the full k-points, and relaxed only where that promised a gain, this state lies 1.2 meV per magnetic atom below parallel spins. Relaxing this order promised next to no gain, so its structure is the one to which the parallel start relaxed. The atoms that count as magnetic here are half of the Yb."]}, "run_times": {"relaxation_and_ground_state": ["Our DFT code, r²SCAN single point, 2 runs (16 atoms): 21 s (135 k-points, light settings) and 32 s (40 k-points, spin-polarised) on 4 vCPUs (AMD EPYC).", "Our DFT code, r²SCAN single point, 15 runs: from 14 s (16 atoms, 135 k-points, spin-polarised, light settings) to 92 s (32 atoms, 200 k-points, spin-polarised) on 16 vCPUs (AMD EPYC), summing to 8.9 min.", "Our DFT code, r²SCAN relaxation (16 atoms, 135 k-points, spin-polarised, 6 steps): 35 s on 16 vCPUs (AMD EPYC).", "Our DFT code, r²SCAN single point with band energies (16 atoms, 192 k-points, bands at 176 k-points): 28 s on 16 vCPUs (AMD EPYC).", "Our DFT code, r²SCAN single point with density of states (16 atoms, 80 k-points, 640-point k-mesh for the density of states): 21 s on 16 vCPUs (AMD EPYC).", "Our DFT code, r²SCAN+SOC single point with density of states (16 atoms, 80 k-points, 640-point k-mesh for the density of states): 75 s on 16 vCPUs (AMD EPYC).", "Together these used 3.1 vCPU-hours."]}}